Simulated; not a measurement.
{"formula": "LuPt2Si2", "space_group": "P4/nmm", "property": "a calculation that gave no result", "of": {"calculation": "quasi-harmonic phonons", "settings": {"functional": "r2SCAN", "axes": true}}, "method": {"name": "quasi-harmonic phonons, for the crystal as relaxed in r²SCAN", "program": "dft"}, "structure": {"origin_choice": 2, "cell": {"a": 4.091, "c": 10}, "sites": [["Lu", "2c", 0.25, 0.25, 0.2489], ["Pt", "2a", 0.75, 0.25, 0], ["Pt", "2c", 0.25, 0.25, 0.6279], ["Si", "2b", 0.75, 0.25, 0.5], ["Si", "2c", 0.25, 0.25, 0.8632]], "relaxed_in": "r²SCAN", "starting_structure": "a calculated one from the Open Quantum Materials Database"}, "ground_state": {"method": "r²SCAN", "program": "dft", "energy_above_hull_meV_per_atom": 0, "magnetic_order": "none"}, "notes_on_the_results": {"notes": ["The expansion isn't settled, since near the volume that zero-point motion gives the crystal there is an imaginary mode of 16i cm⁻¹ at q = (1/4, 0, 1/4), which has 86% of its kinetic energy on Pt. The energy's lowest curvature along any of the modes is −0.127 eV/Å², which here the atoms' finite shifts or the k-points could feign, so whether the crystal is unstable isn't known. Wavevectors q are in the reciprocal axes of the conventional cell."]}, "run_times": {"this_calculation": ["The learned potential PET-MAD, relaxation, and quasi-harmonic phonons in supercells (10-atom unit cell): 82 s on 4 vCPUs (Intel Xeon).", "The learned potential PET-OMat, relaxation, and quasi-harmonic phonons in supercells (10-atom unit cell): 70 s on 4 vCPUs (Intel Xeon).", "r²SCAN single point, 16 runs (10 atoms, 384 k-points): 11 to 30 s each on 4 vCPUs, summing to 5.8 min.", "r²SCAN single point, 108 runs (40 atoms): from 39 s (42 k-points, 534 eV cutoff) to 4.4 min (48 k-points) on 16 vCPUs, summing to 2.2 h.", "Together these used 35 vCPU-hours."]}}